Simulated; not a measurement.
{"formula": "La2CoZnN", "space_group": "P4/mmm", "property": "relaxed structure and formation energy", "method": {"name": "r²SCAN", "program": "dft", "known_error": "On magnetic metals in our tests, it missed measured formation enthalpies by 0.08 eV per atom and volumes by 2% on average. Its competing phases and elements may have used any of our builds. Put on one zero, their energies agreed within 0.13 meV per atom in nine of ten, but about one magnetic run in fifty ended in another state."}, "notes": ["A learned potential took the relaxation's first steps, and DFT finished it. No distortion of lower symmetry was looked for, except any that an order of spins or orbitals brings, so the crystal may be unstable against one.", "The hull is built from a list of measured and predicted phases of these elements, in the same method. Most of those were relaxed by a learned potential and then loosely by DFT, which in a few left the potential's cell as it was.", "In our tests the cohesive energies of 22 transition metals missed by 0.4 eV per atom on average, and a compound carries its elements' errors in proportion.", "The states at the Fermi level are averaged over about 0.1 eV.", "Our list of phases has no other structure of this formula, so none was compared.", "r²SCAN can give a metal moments that are too large, or that the real one lacks, and can choose the wrong order.", "r²SCAN puts the magnetic metals Cr, Fe and Co too low in energy beside many of their compounds, so this crystal's energy above the hull may be too high."], "values": {"formation_energy_eV_per_atom": -0.644, "energy_above_hull_meV_per_atom": 111, "cohesive_energy_eV_per_atom": 4.41, "band_gap_eV": 0.0, "states_at_fermi_level_per_eV_per_atom": 0.49, "unenhanced_sommerfeld_coefficient_mJ_per_K2_per_mol_of_atoms": 1.16, "density_g_per_cm3": 6.77, "volume_Å3_per_atom": 20.41, "magnetic_order": "ferromagnetic", "kind_of_order_is_decided_in_this_method": true, "net_moment_μB_per_formula_unit": 1.64, "dimensions_of_bonding": 3, "is_polar": false, "nearest_neighbours_Å": {"Co–N": 1.84, "La–N": 2.64, "La–Zn": 3.21}, "neighbours": {"La": "2 N at 2.64 Å (180° apart), 4 Co at 3.21 Å, 4 Zn at 3.21 Å and 6 La (2 at 3.67 and 4 at 3.73 Å)", "Co": "2 N at 1.84 Å (180° apart) and 8 La at 3.21 Å", "Zn": "8 La at 3.21 Å", "N": "2 Co at 1.84 Å (180° apart) and 4 La at 2.64 Å [NCo₂La₄ octahedron]"}, "shortest_distances_of_other_pairs_Å": {"Co–Co": 3.67, "Zn–Zn": 3.67, "Co–Zn": 3.73}, "lowest_mixture_of_other_formulas": [{"formula": "La3ZnN", "space_group": "Pnma", "share_of_atoms": 0.333, "formation_energy_eV_per_atom": -0.799, "structure_is_from": "OQMD"}, {"formula": "LaN", "space_group": "I4mm", "share_of_atoms": 0.267, "formation_energy_eV_per_atom": -1.531, "structure_is_from": "our own calculations"}, {"formula": "LaZn2", "space_group": "Imma", "share_of_atoms": 0.2, "formation_energy_eV_per_atom": -0.4, "structure_is_from": "the Materials Project"}, {"formula": "Co", "share_of_atoms": 0.2}], "energy_above_that_mixture_meV_per_atom": 111}, "structure": {"cell": {"a": 5.272, "c": 3.672}, "sites": [["La", "2e", 0, 0.5, 0.5], ["Co", "1a", 0, 0, 0], ["Zn", "1c", 0.5, 0.5, 0], ["N", "1b", 0, 0, 0.5]], "relaxed_in": "r²SCAN", "before_relaxation": {"source": "a calculated one from the Alexandria database", "space_group": "P4/mmm", "cell": {"a": 5.3, "c": 3.617}, "sites": [["La", "2e", 0, 0.5, 0.5], ["Co", "1a", 0, 0, 0], ["Zn", "1c", 0.5, 0.5, 0], ["N", "1b", 0, 0, 0.5]]}}, "notes_on_the_results": {"notes": ["The formation energy is relative to double hcp La, ferromagnetic fcc Co (lower in r²SCAN than its usual form), hcp Zn and N₂ molecules.", "The LaN in the mixture lies 12 meV per atom below a measured form, which is in space group Fm-3m (COD 1537959)."]}, "run_times": {"relaxation_and_ground_state": ["The learned potential PET-OMat, first guess at the structure, which DFT may not use (5 atoms): 8 s on 4 vCPUs (Intel Xeon).", "r²SCAN single point, 12 runs: from 5 s (5 atoms, 432 k-points, light settings) to 27 s (10 atoms, 216 k-points, spin-polarised, light settings) on 4 vCPUs (AMD EPYC), summing to 3.0 min.", "r²SCAN single point, 6 runs (spin-polarised): from 11 s (10 atoms, 8×8×8 k-mesh) to 33 s (20 atoms, 224 k-points) on 16 vCPUs, summing to 1.9 min.", "r²SCAN relaxation (5 atoms, 350 k-points, spin-polarised, 5 steps): 18 s on 4 vCPUs (AMD EPYC).", "r²SCAN relaxation, 3 runs (10 atoms, spin-polarised): from 11 s (245 k-points, 5 steps) to 22 s (448 k-points, 4 steps) on 16 vCPUs (AMD EPYC), summing to 45 s.", "r²SCAN single point (20 atoms, 220 k-points, spin-polarised): 8.0 min on 16 vCPUs (AMD EPYC).", "r²SCAN single point with band energies (5 atoms, 896 k-points, bands at 213 k-points, spin-polarised): 9 s on 16 vCPUs (AMD EPYC).", "Together these used 3.1 vCPU-hours."]}}